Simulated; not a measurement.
{"formula": "Ta2MnB2", "space_group": "P4/mbm", "property": "relaxed structure and formation energy", "method": {"name": "r²SCAN", "program": "dft", "known_error": "On magnetic metals in our tests, it missed measured formation enthalpies by 0.08 eV per atom and volumes by 2% on average. Its competing phases and elements may have used any of our builds. Put on one zero, their energies agreed within 0.13 meV per atom in nine of ten, but about one magnetic run in fifty ended in another state."}, "notes": ["A learned potential took the relaxation's first steps, and DFT finished it. No distortion of lower symmetry was looked for, except any that an order of spins or orbitals brings, so the crystal may be unstable against one.", "The values with spin–orbit coupling rest on a further run, with no atom moved and the spins started along c. All the others leave it out.", "The hull is built from a list of measured and predicted phases of these elements, in the same method. Most of those were relaxed by a learned potential and then loosely by DFT, which in a few left the potential's cell as it was.", "In our tests the cohesive energies of 22 transition metals missed by 0.4 eV per atom on average, and a compound carries its elements' errors in proportion.", "The states at the Fermi level are averaged over about 0.1 eV.", "The formation energy is relative to bcc Ta, antiferromagnetic δ-Mn (lower in r²SCAN than its usual form) and α-rhombohedral B.", "Our list of phases has no other structure of this formula, so none was compared.", "r²SCAN can give a metal moments that are too large, or that the real one lacks, and can choose the wrong order."], "structure": {"cell": {"a": 5.821, "c": 3.304}, "sites": [["Ta", "4g", 0.18, 0.68, 0], ["Mn", "2b", 0, 0, 0.5], ["B", "4h", 0.3873, 0.8873, 0.5]], "relaxed_in": "r²SCAN", "before_relaxation": {"source": "a calculated one, made by putting other elements into a structure from the Materials Project or the Crystallography Open Database and relaxing it with the learned potential PET-OMat", "space_group": "P4/mbm", "cell": {"a": 5.838, "c": 3.31}, "sites": [["Ta", "4g", 0.18, 0.68, 0], ["Mn", "2b", 0, 0, 0.5], ["B", "4h", 0.3872, 0.8872, 0.5]]}}, "values": {"formation_energy_eV_per_atom": -0.697, "energy_above_hull_meV_per_atom": 10, "cohesive_energy_eV_per_atom": 7.0, "band_gap_eV": 0.0, "states_at_fermi_level_per_eV_per_atom": 0.41, "unenhanced_sommerfeld_coefficient_mJ_per_K2_per_mol_of_atoms": 0.96, "density_g_per_cm3": 13.01, "volume_Å3_per_atom": 11.2, "magnetic_order": "antiferromagnetic", "kind_of_order_is_decided_in_this_method": true, "net_moment_μB_per_formula_unit": 0.0, "formation_energy_with_spin_orbit_eV_per_atom": -0.7, "band_gap_with_spin_orbit_eV": 0.0, "states_at_fermi_level_with_spin_orbit_per_eV_per_atom": 0.41, "dimensions_of_bonding": 3, "is_polar": false, "nearest_neighbours_Å": {"B–B": 1.86, "Mn–B": 2.35, "Ta–B": 2.38}, "neighbours": {"Ta": "6 B (2 at 2.38 and 4 at 2.41 Å), 4 Mn at 2.70 Å and 7 Ta (1 at 2.96, 4 at 3.02 and 2 at 3.30 Å)", "Mn": "4 B at 2.35 Å and 8 Ta at 2.70 Å", "B": "1 B at 1.86 Å, 2 Mn at 2.35 Å and 6 Ta (2 at 2.38 and 4 at 2.41 Å)"}, "shortest_distances_of_other_pairs_Å": {"Mn–Mn": 3.3}, "lowest_mixture_of_other_formulas": [{"formula": "TaB", "space_group": "Cmcm", "share_of_atoms": 0.8, "formation_energy_eV_per_atom": -0.884, "structure_is_from": "the Materials Project"}, {"formula": "Mn", "share_of_atoms": 0.2}], "energy_above_that_mixture_meV_per_atom": 10}, "notes_on_the_results": {"notes": ["The relaxed crystal is itself among the listed phases, one built by analogy with a form of Ta₂CrB₂."]}, "run_times": {"relaxation_and_ground_state": ["The learned potential PET-OMat, first guess at the structure, which DFT may not use (10 atoms): 18 s on 4 vCPUs (AMD EPYC).", "r²SCAN single point, 10 runs (10 atoms): from 9 s (384 k-points, light settings) to 22 s (784 k-points, spin-polarised) on 4 vCPUs (AMD EPYC), summing to 2.4 min.", "r²SCAN single point, 7 runs (spin-polarised, light settings): from 10 s (20 atoms, 192 k-points) to 37 s (40 atoms, 5×5×5 k-mesh) on 16 vCPUs (AMD EPYC), summing to 2.4 min.", "r²SCAN relaxation, 4 runs (spin-polarised): from 9 s (10 atoms, 350 k-points, 5 steps) to 36 s (20 atoms, 144 k-points, 9 steps) on 16 vCPUs (AMD EPYC), summing to 90 s.", "r²SCAN single point, 4 runs (20 atoms, 192 k-points, spin-polarised, light settings): 17 to 57 s each on 16 vCPUs (AMD EPYC), summing to 1.9 min.", "r²SCAN relaxation, 2 runs (20 atoms, spin-polarised): 34 s (400 k-points, 4 steps) and 43 s (200 k-points, 6 steps) on 16 vCPUs (AMD EPYC).", "r²SCAN single point, 2 runs (20 atoms, 400 k-points, spin-polarised): 23 to 26 s each on 16 vCPUs (AMD EPYC).", "r²SCAN single point (10 atoms, 784 k-points, spin-polarised): 21 s on 4 vCPUs (AMD EPYC).", "r²SCAN single point with band energies (20 atoms, 400 k-points, bands at 198 k-points, spin-polarised): 40 s on 16 vCPUs (AMD EPYC).", "r²SCAN single point with density of states (20 atoms, 108 k-points, 864-point k-mesh for the density of states, spin-polarised): 25 s on 16 vCPUs (AMD EPYC).", "r²SCAN+SOC single point with density of states (20 atoms, 108 k-points, 864-point k-mesh for the density of states): 79 s on 16 vCPUs (AMD EPYC).", "Together these used 2.9 vCPU-hours."]}}